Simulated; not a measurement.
{"title": "Selective deposition: binding and first reactions of OctPO₃H₂ [octylphosphonic acid] on bare Cu(111)", "notation": "A star marks what is bound to the surface.", "series": [{"series": "Selective deposition: OctPO₃H₂ [octylphosphonic acid] on each surface", "what_changes": "the surface"}, {"series": "Selective deposition: each inhibitor on bare Cu(111)", "what_changes": "the inhibitor"}], "method": {"slab": "The slab was cut from the bulk crystal, with 4 atomic layers. The lowest 2 are held at the bulk's places. Its pattern was then repeated in a wider cell. For this record DFT relaxed all but the 54 held atoms of the slab's 108 (Cu₁₀₈), in a periodic cell of 13.08 by 13.08 Å at 120° (1.48 nm²) that is 30 Å high.", "dft": "Plane-wave PAW DFT, with a cutoff of 540 eV (around which the plane waves fade out), a 3×3 mesh of k-points shifted from Γ by 0.5 and 0.5 of a step, Gaussian smearing of 0.2 eV and a dipole correction. Each gas is one molecule in a box, at the same cutoff. Structures were converged on r²SCAN+rVV10's own forces, to 0.03 eV/Å unless a doubt says otherwise, by our optimiser, in which a learned potential only chooses the next point. Each energy is then a single point with a search for lower electronic states, magnetic ones included. The values in optB88-vdW, rev-vdW-DF2 and RPBE are such single points on r²SCAN+rVV10's structures, and not those methods' own minima or saddles. RPBE has no dispersion term, so can put a state that dispersion binds, as it does a large adsorbed molecule, far too high.", "search_for_poses": "Poses of the whole molecule were proposed by the learned potential PET-MAD-S 1.6.0 and another learned potential, from 240 starts and by brief heating. DFT relaxed 6 of the lowest. The bound state is the lowest that stayed whole, of those and of the reactions' own starts, and a lower one may exist.", "search_for_reactions": "The sorts of reaction were chosen by rule, from the molecule's groups and the face's sites. Each was searched with the potential PET-MAD (PET-MAD-S 1.6, learned from r²SCAN without spin), with D3(BJ) added, from many docked starts at a few sites of each kind and from the lowest poses, by climbing from half-made bonds and by driving them. DFT followed the likeliest paths of the likeliest sorts, going by their tops and by how firmly their products are held. A product is its own path's, and a lower one may lie at another site. A saddle has a negative curvature in DFT, and was followed down on both sides. No barrier was searched for between the gas, the bound state and a path's own start. A lower path, or another reaction altogether, may exist.", "warnings": "The optimiser's points go through the program's interface for dynamics, which can warn of a trajectory's energy whenever the search jumps to an unrelated structure. A real change of electronic state at a given structure shows against its single point, and is then listed as a doubt.", "states": "All of these are r²SCAN+rVV10's, unless a key names another method. An atom's number is its place in the cell, and a bonded neighbour is any atom within about 1.3 times the sum of the covalent radii, which at a saddle can be a mere contact. Energies count from the surface before the step, with any arriving gas far away. An imaginary wavenumber is from DFT's curvature along a direction that the optimiser's model gave, so its size is a lower limit. Where a molecule has no bound empty level, its LUMO is a state of its box. A d band's centre is taken from 10 eV below the Fermi level to 5 eV above. The dipole is the whole cell's, and is positive where its positive end is on top. Lists of vibrations hold the other atoms still, and so can give a smaller imaginary one. Positions are those of the molecule and the atoms that hold it, with the vacuum along +z."}, "known_errors": ["This method's transition states missed our check against measurements: r²SCAN+rVV10 put 18 of 19, mostly of small molecules on silicon and metals, lower against the gas than experiments do, and was off by 0.38 eV on average (76% of their mean size, or 3.7 decades in a rate at 250 °C), and rev-vdW-DF2 by 0.30 eV (59%). A second check judged r²SCAN+rVV10's mean errors by pass marks that we fixed beforehand. Its measurements are mostly of small molecules, and its desorptions mostly of weakly bound ones, near 200 K. The 55 free-energy barriers to desorption from metals were 22% off, mostly too high, which passes, but is no better than guessing one value for all (rev-vdW-DF2 was 30% off, mostly too low, and misses). Without Au and Ag r²SCAN+rVV10's error is 32%, which would miss. The 31 on bare oxides and graphite were 18% off, which passes (rev-vdW-DF2 was 29% off, and misses). The 20 prefactors of desorption were 1.5 decades off, mostly too high, which only just passes, but is no better than guessing one value for all. The 16 free-energy barriers to a first reaction on metals were 26% off, mostly too low, which misses (rev-vdW-DF2 was 26% off, mostly too low, and misses). The 14 free-energy barriers to a layer's decomposition on metals were 51% off, mostly too high, which misses, and is no better than guessing one value for all (rev-vdW-DF2 was 50% off, and misses). The worst was four times too high, in a perfect layer that left its fragments no free site, and 3 more layers gave no value. The 10 chances that a precursor reacts at a collision were 4.2 decades off, too high in 8, which misses, and is no better than guessing one value for all (rev-vdW-DF2 was 4.0 decades off, too high in 8, and misses). About half of those references are our estimates from the dose that saturates a face, whereas the calculation is for its best site. The 12 chances that H₂ or CH₄ reacts at a collision with a metal were 1.6 decades off, too high in 12, which passes (rev-vdW-DF2 was 1.0 decades off, too high in 10, and passes). The 43 full layers' densities were 27% off, which misses. On metals the outcome was right for 42 of 43 molecules that react on heating, and 18 of 27 that leave whole, which misses. Another 5 of its slowest cases hadn't ended. No rate was checked for a precursor of Mo, Ru or Hf, on a native oxide, or for any precursor on a layer.", "In r²SCAN+rVV10, 39 bound states moved by 0.02 eV on average (1% of the binding), and by 0.2 eV at most. The tops of 34 fastest reactions moved by 0.11 eV (11% of the barrier): four were lower by 0.1 to 0.5 eV, and three were higher, the worst by 0.8 and 1.2 eV. Once a slower reaction's top fell by 0.5 eV, which made it the fastest. Both searches share their potentials and their rules for sites, so they can miss the same path.", "Outside the rates, energies are electronic ones, extrapolated to no smearing, with no zero-point, thermal or entropy terms and no spin–orbit coupling. They hold for this slab and coverage, and the slab's size wasn't varied for this case.", "The face is one ideal slab, without steps, defects or impurities other than any that its description names, and it carries one such molecule in each cell.", "These are calculated steps on ideal slabs, and no forecast of whether or where a film grows, even where the methods agree. A rule that we built on such steps called 22 of 50 published cases of selective deposition rightly (44%), where always saying “no selectivity” gets 25."], "doubts": ["Some of these results are doubtful; see the notes after them."], "binding": {"value": {"quantity": "adsorption energy, which is negative where it binds. With its sign turned it's the barrier to desorption, if none lies in the way of adsorption", "eV": {"r²SCAN+rVV10": -1.86, "optB88-vdW": -1.69, "rev-vdW-DF2": -1.43, "RPBE": 0.54}, "agreement": "The slab's 3 methods with dispersion agree on the sign, and span 0.43 eV, or 23% of r²SCAN+rVV10's value. RPBE, without dispersion, has the opposite sign to r²SCAN+rVV10."}, "relaxed_poses_above_the_lowest_in_r²SCAN+rVV10_eV": "0.00, 0.00, 0.00, 0.04, 0.04, 0.23. These are the relaxations' own energies, before any search for a lower magnetic state.", "held_by": "1 bond between its O and the face's Cu", "shortest_distances_Å": {"its O to the face's Cu": 2.02}, "states": {"the surface alone": {"bonded_neighbours_Å": {"Cu100": "9 Cu at 2.50 to 2.52", "Cu105": "9 Cu at 2.50 to 2.52"}, "bader_charges_e": {"Cu100": -0.03, "Cu105": -0.03}, "work_function_eV": 4.94, "d_band_centres_from_the_fermi_level_eV": {"Cu100": -2.64, "Cu105": -2.65}, "dipole_e_Å": 0.01}, "the free molecule": {"bonded_neighbours_Å": {"P117": "O118 1.47, O119 1.60, O120 1.60, C116 1.79", "O118": "P117 1.47", "H124": "C110 1.10"}, "bader_charges_e": {"P117": 3.63, "O118": -1.54, "H124": -0.03}, "homo_lumo_gap_eV": {"r²SCAN+rVV10": 6.79}}, "the bound molecule": {"bonded_neighbours_Å": {"Cu100": "O118 2.02, 9 Cu at 2.54 to 2.57", "Cu105": "9 Cu at 2.50 to 2.53", "P117": "O118 1.50, O119 1.58, O120 1.58, C116 1.78", "O118": "P117 1.50, Cu100 2.02", "H124": "C110 1.10"}, "bader_charges_e": {"Cu100": 0.21, "Cu105": -0.01, "P117": 3.63, "O118": -1.52, "H124": -0.03, "sum over the atoms from the gas": -0.09}, "work_function_eV": 4.17, "dipole_e_Å": 0.64}}, "vibrations": {"method": "r²SCAN+rVV10, harmonic, with imaginary wavenumbers written as negative", "moving_atoms": "C8H19O3P", "zero_point_energy_less_the_reactants_eV": -0.03, "wavenumbers_per_cm": [3737, 3369, 3064, 3061, 3044, 3042, 3025, 3015, 3005, 2999, 2996, 2982, 2973, 2967, 2945, 2940, 2937, 2913, 2880, 1499, 1488, 1485, 1476, 1465, 1458, 1453, 1449, 1420, 1390, 1386, 1383, 1373, 1340, 1335, 1330, 1318, 1307, 1299, 1277, 1254, 1233, 1213, 1191, 1166, 1132, 1079, 1076, 1071, 1053, 1048, 1039, 1022, 1017, 1000, 991, 933, 919, 896, 893, 834, 773, 768, 723, 709, 706, 508, 483, 462, 443, 427, 365, 343, 326, 289, 284, 263, 214, 191, 178, 166, 156, 142, 118, 112, 104, 90, 84, 73, 68, 60, 40, 23, 15]}, "positions_Å": "Cu100 -1.45 7.56 12.25; Cu105 -10.18 7.55 12.13; C109 -11.38 5.88 15.57; C110 -10.43 7.07 15.49; C111 -8.98 6.66 15.70; C112 -7.99 7.82 15.67; C113 -6.54 7.34 15.74; C114 -5.52 8.47 15.74; C115 -4.09 7.93 15.71; C116 -3.04 9.04 15.67; P117 -1.39 8.42 15.40; O118 -1.29 7.45 14.27; O119 -0.39 9.63 15.29; O120 -1.01 7.75 16.78; H121 -11.46 5.50 16.59; H122 -12.38 6.12 15.19; H123 -11.02 5.06 14.95; H124 -10.52 7.55 14.50; H125 -10.71 7.85 16.22; H126 -8.71 5.94 14.92; H127 -8.88 6.12 16.65; H128 -8.13 8.39 14.74; H129 -8.20 8.51 16.49; H130 -6.35 6.69 14.88; H131 -6.40 6.72 16.63; H132 -5.66 9.11 16.62; H133 -5.68 9.11 14.86; H134 -3.91 7.28 16.57; H135 -3.98 7.30 14.82; H136 -3.24 9.73 14.83; H137 -3.04 9.64 16.58; H138 -0.25 9.95 14.37; H139 -0.25 7.16 16.71"}, "reactions": [{"sort": "scission of its O–H bond", "equation": "OctPO₃H₂ → C₈H₁₈O₃P* + H*, by O–H scission", "reacting_bonds": {"where_the_path's_search_began": "over one Cu atom", "bonds_to_break": ["O119–H138"], "pairs_that_the_search_drew_together": ["H138–Cu99", "O119–Cu99"]}, "outcome": "One saddle was found on the path. The product has a lower form, which a learned potential found and DFT relaxed, and the way to it wasn't calculated. The reaction energy is that form's.", "doubts": ["Some of these results are doubtful; see the notes after them."], "values": [{"quantity": "barrier, from the bound molecule to the highest saddle", "eV": {"r²SCAN+rVV10": 0.64, "optB88-vdW": 0.79, "rev-vdW-DF2": 0.74, "RPBE": 1.01}, "agreement": "The slab's 3 methods with dispersion span 0.15 eV, or 23% of r²SCAN+rVV10's value."}, {"quantity": "energy of the highest saddle, from the reactants apart", "eV": {"r²SCAN+rVV10": -1.22, "optB88-vdW": -0.9, "rev-vdW-DF2": -0.69, "RPBE": 1.55}, "agreement": "The slab's 3 methods with dispersion agree on the sign, and span 0.53 eV, or 43% of r²SCAN+rVV10's value. RPBE, without dispersion, has the opposite sign to r²SCAN+rVV10."}, {"quantity": "reaction energy with all the products on the surface, from the reactants apart", "eV": {"r²SCAN+rVV10": -2.29, "optB88-vdW": -1.79, "rev-vdW-DF2": -1.55, "RPBE": 0.72}, "agreement": "The slab's 3 methods with dispersion agree on the sign, and span 0.74 eV, or 32% of r²SCAN+rVV10's value. RPBE, without dispersion, has the opposite sign to r²SCAN+rVV10."}], "states": [{"state": "the path's start", "is": "a minimum", "energy_eV": -1.74, "lengths_Å": {"O119–H138": 0.99, "H138–Cu99": 3.08, "O119–Cu99": 3.59}, "bonded_neighbours_Å": {"Cu99": "O118 2.22, 9 Cu at 2.50 to 2.59", "O119": "H138 0.99, P117 1.57", "H138": "O119 0.99"}, "bader_charges_e": {"Cu99": 0.13, "O119": -1.43, "H138": 0.6, "sum over the atoms from the gas": -0.1}, "work_function_eV": 4.02, "dipole_e_Å": 0.76, "other_bonds_since_the_reactants": "Cu94–O118 and Cu99–O118 formed"}, {"state": "the saddle", "is": "a saddle", "energy_eV": -1.22, "lengths_Å": {"O119–H138": 1.39, "H138–Cu99": 2.01, "O119–Cu99": 2.96}, "imaginary_wavenumber_per_cm": 1187, "bonded_neighbours_Å": {"Cu99": "9 Cu at 2.46 to 2.63", "O119": "P117 1.52", "H138": "none"}, "bader_charges_e": {"Cu99": 0.16, "O119": -1.43, "H138": 0.12, "sum over the atoms from the gas": -0.55}, "work_function_eV": 4.23, "dipole_e_Å": 0.59, "other_bonds_since_the_reactants": "Cu82–O118 and Cu94–O118 formed"}, {"state": "the path's end", "is": "a minimum", "energy_eV": -1.79, "lengths_Å": {"O119–H138": 2.9, "H138–Cu99": 1.78, "O119–Cu99": 3.25}, "bonded_neighbours_Å": {"Cu99": "H138 1.78, O118 2.14, 9 Cu at 2.48 to 2.67", "O119": "P117 1.47", "H138": "Cu108 1.67, Cu89 1.71, Cu99 1.78"}, "bader_charges_e": {"Cu99": 0.28, "O119": -1.53, "H138": -0.28, "sum over the atoms from the gas": -1.04}, "work_function_eV": 4.52, "dipole_e_Å": 0.35, "other_bonds_since_the_reactants": "Cu82–O118, Cu89–H138, Cu94–O118, Cu99–O118 and Cu108–H138 formed"}, {"state": "the settled product", "bonded_neighbours_Å": {"Cu99": "O119 2.01, 9 Cu at 2.51 to 2.64", "O119": "P117 1.51, Cu99 2.01", "H138": "Cu90 1.71, Cu108 1.73, Cu95 1.73"}, "bader_charges_e": {"Cu99": 0.22, "O119": -1.5, "H138": -0.3}, "work_function_eV": 4.32, "dipole_e_Å": 0.52}], "vibrations_at_its_top": {"method": "r²SCAN+rVV10, harmonic, with imaginary wavenumbers written as negative", "moving_atoms": "C8H19O3P", "zero_point_energy_less_the_reactants_eV": -0.25, "wavenumbers_per_cm": [3785, 3081, 3071, 3047, 3046, 3024, 3015, 3006, 3002, 2997, 2980, 2967, 2962, 2937, 2925, 2902, 2899, 2877, 1486, 1481, 1475, 1468, 1462, 1456, 1450, 1446, 1422, 1390, 1384, 1381, 1368, 1343, 1330, 1323, 1313, 1307, 1296, 1273, 1253, 1230, 1214, 1187, 1135, 1100, 1082, 1076, 1071, 1055, 1049, 1022, 1014, 1004, 994, 985, 918, 899, 889, 833, 813, 767, 761, 722, 706, 705, 512, 507, 486, 461, 446, 430, 356, 325, 298, 258, 237, 193, 184, 172, 166, 161, 156, 129, 121, 115, 101, 89, 73, 66, 52, 49, 38, 25, -1192]}, "positions_Å": {"the saddle": "Cu82 -1.40 5.04 12.17; Cu94 -3.66 3.72 12.14; Cu99 -3.66 6.35 12.15; C109 -1.88 -5.10 15.45; C110 -2.89 -3.97 15.48; C111 -2.25 -2.59 15.57; C112 -3.27 -1.46 15.60; C113 -2.66 -0.07 15.68; C114 -3.72 1.02 15.71; C115 -3.15 2.43 15.64; C116 -4.26 3.48 15.61; P117 -3.76 5.09 15.01; O118 -2.94 4.90 13.72; O119 -4.94 6.02 14.79; O120 -2.80 5.63 16.15; H121 -1.27 -5.12 16.36; H122 -2.36 -6.07 15.33; H123 -1.18 -4.97 14.61; H124 -3.52 -4.01 14.57; H125 -3.59 -4.11 16.32; H126 -1.58 -2.45 14.70; H127 -1.61 -2.54 16.45; H128 -3.90 -1.53 14.70; H129 -3.95 -1.61 16.45; H130 -2.01 0.08 14.80; H131 -2.01 0.01 16.55; H132 -4.35 0.91 16.60; H133 -4.40 0.88 14.85; H134 -2.48 2.62 16.48; H135 -2.54 2.51 14.73; H136 -5.05 3.18 14.90; H137 -4.74 3.61 16.58; H138 -5.19 6.29 13.45; H139 -2.49 6.53 15.99", "the settled product": "Cu82 -1.40 5.03 12.19; Cu90 -5.82 10.08 12.18; Cu94 -3.64 3.71 12.12; Cu95 -3.63 8.86 12.17; Cu99 -3.67 6.34 12.21; Cu108 -5.86 7.58 12.16; C109 -5.63 -5.04 15.58; C110 -6.28 -3.66 15.64; C111 -5.24 -2.55 15.69; C112 -5.81 -1.13 15.75; C113 -4.70 -0.08 15.75; C114 -5.20 1.36 15.74; C115 -4.05 2.35 15.60; C116 -4.52 3.80 15.44; P117 -3.28 4.93 14.81; O118 -2.41 4.16 13.79; O119 -3.85 6.19 14.21; O120 -2.41 5.27 16.10; H121 -6.34 -5.85 15.47; H122 -4.95 -5.10 14.71; H123 -5.03 -5.23 16.47; H124 -6.92 -3.50 14.76; H125 -6.94 -3.58 16.52; H126 -4.60 -2.63 14.80; H127 -4.58 -2.71 16.55; H128 -6.46 -0.97 14.88; H129 -6.44 -1.01 16.63; H130 -4.08 -0.23 14.86; H131 -4.04 -0.24 16.61; H132 -5.78 1.57 16.65; H133 -5.89 1.50 14.90; H134 -3.36 2.27 16.44; H135 -3.47 2.07 14.70; H136 -5.34 3.85 14.70; H137 -4.92 4.21 16.37; H138 -5.10 8.83 13.10; H139 -1.82 6.02 15.97"}, "notes_on_the_results": {"doubts": ["In the saddle the molecule comes within 2.8 Å of its periodic image, so the values are those of a crowded layer."]}}, {"sort": "scission of one of its C–H bonds", "equation": "OctPO₃H₂ → C₈H₁₈O₃P* + H*, by C–H scission", "reacting_bonds": {"where_the_path's_search_began": "at a C bonded to one C and three H, with the molecule's H brought to a Cu atom bonded to nine Cu, and its C to a Cu atom bonded to nine Cu", "bonds_to_break": ["C109–H123"], "pairs_that_the_search_drew_together": ["H123–Cu88", "C109–Cu87"]}, "outcome": "One saddle was found on the path.", "doubts": ["Some of these results are doubtful; see the notes after them."], "values": [{"quantity": "barrier, from the bound molecule to the highest saddle", "eV": {"r²SCAN+rVV10": 1.62, "optB88-vdW": 1.79, "rev-vdW-DF2": 1.69, "RPBE": 2.03}, "agreement": "The slab's 3 methods with dispersion span 0.17 eV, or 10% of r²SCAN+rVV10's value."}, {"quantity": "energy of the highest saddle, from the reactants apart", "eV": {"r²SCAN+rVV10": -0.24, "optB88-vdW": 0.1, "rev-vdW-DF2": 0.26, "RPBE": 2.56}, "agreement": "The slab's 3 methods with dispersion disagree on the sign, and span 0.50 eV, or 208% of r²SCAN+rVV10's value. RPBE, without dispersion, has the opposite sign to r²SCAN+rVV10."}, {"quantity": "reaction energy with all the products on the surface, from the reactants apart", "eV": {"r²SCAN+rVV10": -1.01, "optB88-vdW": -0.48, "rev-vdW-DF2": -0.34, "RPBE": 2.06}, "agreement": "The slab's 3 methods with dispersion agree on the sign, and span 0.67 eV, or 66% of r²SCAN+rVV10's value. RPBE, without dispersion, has the opposite sign to r²SCAN+rVV10."}], "states": [{"state": "the saddle", "is": "a saddle", "energy_eV": -0.24, "lengths_Å": {"C109–H123": 1.83, "H123–Cu88": 1.78, "C109–Cu87": 2.17}, "imaginary_wavenumber_per_cm": 731, "bonded_neighbours_Å": {"Cu87": "H123 1.62, C109 2.17, 9 Cu at 2.54 to 2.67", "Cu88": "H123 1.78, 9 Cu at 2.49 to 2.58", "C109": "H122 1.09, H121 1.09, C110 1.51, Cu87 2.17", "H123": "Cu87 1.62, Cu88 1.78, Cu92 1.85"}, "bader_charges_e": {"Cu87": 0.18, "Cu88": 0.05, "C109": -0.19, "H123": -0.14, "sum over the atoms from the gas": -0.33}, "work_function_eV": 3.99, "dipole_e_Å": 0.79, "other_bonds_since_the_reactants": "Cu86–O118 and Cu92–H123 formed"}, {"state": "the path's end", "is": "a minimum", "energy_eV": -1.01, "lengths_Å": {"C109–H123": 3.05, "H123–Cu88": 1.69, "C109–Cu87": 2.19}, "bonded_neighbours_Å": {"Cu87": "H123 1.78, C109 2.19, 9 Cu at 2.43 to 2.66", "Cu88": "H123 1.69, 9 Cu at 2.52 to 2.55", "C109": "H121 1.10, H122 1.11, C110 1.54, Cu87 2.19, Cu86 2.20", "H123": "Cu88 1.69, Cu92 1.70, Cu87 1.78"}, "bader_charges_e": {"Cu87": 0.23, "Cu88": 0.07, "C109": -0.32, "H123": -0.3, "sum over the atoms from the gas": -0.69}, "work_function_eV": 3.99, "dipole_e_Å": 0.78, "other_bonds_since_the_reactants": "Cu86–C109, Cu87–H123, Cu92–H123 and Cu103–O118 formed"}], "notes_on_the_results": {"doubts": ["In the saddle the molecule comes within 2.2 Å of its periodic image, so the values are those of a crowded layer."]}}], "rates": {"about": "Rates are by transition-state theory, from each named method's energies on r²SCAN+rVV10's structures, with a value for each temperature. The spread is the range of the methods' logarithms. rev-vdW-DF2 and optB88-vdW are close kin, so their agreement shows little. Gases are ideal, with their translation, rigid rotation, symmetry number and spin. Calculated vibrations are r²SCAN+rVV10's harmonic ones, of the whole molecule and of the surface's light atoms that it engages. A small imaginary one counts as real, and any under 50 cm⁻¹ is raised to that. Estimated vibrations come from a rule of ours, which turns a gas's rigid motions into soft vibrations and is fitted to calculated ones, so their prefactors are only typical ones. On 919 calculated states, most of them outside that fit, it misses the free energy's thermal part by 12% on average (about 13-fold in a rate at 280 °C), and by far more with bulky ligands, so it's shifted to match a like calculated state where there is one. Every site is taken to cover 0.2 nm², to match the calculated one, to ignore its neighbours and to trap each molecule that strikes it while it's empty. Desorption follows from that by detailed balance. “At once” marks a constant over kT/h, about 10¹³ s⁻¹, where this theory fails and no spread is given. A reaction's rate is how fast an unreacted site is converted for good, if that were its only reaction. A product can fall back until its by-product leaves, or until a further step uses it up, which is assumed to take a second. Only the time that a site spends unreacted is counted, so a rate can exceed that step's. An H atom that splits off an arriving molecule on a metal is assumed not to return. The rate includes the wait for a molecule, so it can't exceed the collisions, and methods that all reach that limit may still differ on the barrier. Tunnelling, other conformers and a weakly bound molecule's free gliding are left out, so the spread isn't the whole error. These are single steps on an ideal face, and not rates of growth.", "celsius": [150, 250, 350, 450], "gas_pressure_Pa": 10, "log10_collisions_with_a_site_per_second": [4.3, 4.2, 4.2, 4.1], "the_whole_molecule": {"vibrations": "calculated", "entropy_of_adsorption_J_per_mol_K_at_250_C_and_1_bar": -232, "desorption": {"log10_prefactor_per_second_at_250_C": 20.1, "arrhenius_activation_energy_eV_at_250_C": {"r²SCAN+rVV10": 1.84, "rev-vdW-DF2": 1.41, "optB88-vdW": 1.67}, "log10_rate_constant_per_second": {"r²SCAN+rVV10": [-1.8, 2.4, 5.3, 7.3], "rev-vdW-DF2": [3.3, 6.6, 8.7, 10.3], "optB88-vdW": [0.3, 4.1, 6.7, 8.5], "spread": [5.1, 4.2, 3.4, 3.0]}}, "log10_share_of_sites_taken_if_it_did_not_react": {"r²SCAN+rVV10": [0.0, 0.0, -1.1, -3.1], "rev-vdW-DF2": [0.0, -2.4, -4.6, -6.1], "optB88-vdW": [0.0, -0.2, -2.5, -4.3], "spread": [0.0, 2.4, 3.5, 3.0]}}, "reactions": [{"equation": "OctPO₃H₂ → C₈H₁₈O₃P* + H*, by O–H scission", "note": "By r²SCAN+rVV10 at 350 °C its H could return within a second, so its rate holds only if that H is carried off.", "vibrations": "calculated", "over_its_transition_state_from_the_bound_molecule": {"log10_prefactor_per_second_at_250_C": 13.4, "arrhenius_activation_energy_eV_at_250_C": {"r²SCAN+rVV10": 0.46, "rev-vdW-DF2": 0.57, "optB88-vdW": 0.61}, "log10_rate_constant_per_second": {"r²SCAN+rVV10": [7.8, 8.9, 9.6, 10.2], "rev-vdW-DF2": [6.6, 7.9, 8.8, 9.4], "optB88-vdW": [6.1, 7.5, 8.4, 9.1], "spread": [1.7, 1.4, 1.2, 1.1]}}, "log10_reverse_rate_constant_per_second": {"r²SCAN+rVV10": [1.9, 4.2, 5.8, 6.9], "rev-vdW-DF2": [4.4, 6.2, 7.5, 8.4], "optB88-vdW": [4.0, 5.9, 7.2, 8.1], "spread": [2.5, 2.0, 1.7, 1.5]}, "log10_chance_that_a_colliding_molecule_reacts_before_it_leaves": {"r²SCAN+rVV10": [0.0, 0.0, 0.0, 0.0], "rev-vdW-DF2": [0.0, 0.0, -0.3, -0.9], "optB88-vdW": [0.0, 0.0, 0.0, -0.1], "spread": [0.0, 0.0, 0.3, 0.9]}, "log10_rate_per_site_per_second_if_it_were_the_only_reaction": {"r²SCAN+rVV10": [4.3, 4.2, 4.2, 4.1], "rev-vdW-DF2": [4.3, 4.2, 3.9, 3.3], "optB88-vdW": [4.3, 4.2, 4.2, 4.1], "spread": [0.0, 0.0, 0.3, 0.8]}}, {"equation": "OctPO₃H₂ → C₈H₁₈O₃P* + H*, by C–H scission", "note": "By r²SCAN+rVV10 at 150 °C its H could return within a second, so its rate holds only if that H is carried off.", "vibrations": "calculated and estimated", "over_its_transition_state_from_the_bound_molecule": {"log10_prefactor_per_second_at_250_C": 13.4, "log10_rate_constant_per_second": {"r²SCAN+rVV10": [-3.8, -0.6, 1.7, 3.3], "rev-vdW-DF2": [-4.6, -1.2, 1.1, 2.8], "optB88-vdW": [-5.8, -2.2, 0.3, 2.2], "spread": [2.0, 1.6, 1.4, 1.1]}}, "log10_rate_per_site_per_second_if_it_were_the_only_reaction": {"r²SCAN+rVV10": [-3.8, -0.6, 0.6, 0.2], "rev-vdW-DF2": [-4.7, -3.6, -3.4, -3.3], "optB88-vdW": [-5.8, -2.4, -2.1, -2.2], "spread": [2.0, 3.0, 4.0, 3.5]}}]}, "notes_on_the_results": {"doubts": ["The bound molecule comes within 2.1 Å of its periodic image, so its energy includes that contact."]}, "run_times": ["placing of the adsorbate's starts, by geometry alone: 9 s on 4 vCPUs (Intel Xeon).", "relaxations with a learned potential, and not DFT, 2 runs (139 atoms): 3 to 55 s each on one shared H100.", "anneals by molecular dynamics, and relaxations with a learned potential, and not DFT, 3 runs (139 atoms): 42 to 77 s each on one shared H100.", "search for poses with the learned potential PET-MAD-S 1.6.0 and D3 (139 atoms): 1,542 s on 16 vCPUs (AMD EPYC).", "r²SCAN+rVV10 relaxation, with the learned potential PET-MAD choosing the steps, 9 runs (108 to 139 atoms): 88 to 1,488 s each on 32 vCPUs (AMD EPYC, Intel Xeon).", "r²SCAN+rVV10 single point, with a search for lower electronic states, 10 runs (108 to 139 atoms): 611 to 2,379 s each on 32 vCPUs (AMD EPYC, Intel Xeon).", "r²SCAN+rVV10 relaxation of a molecule in the DFT code, with the learned potential PET-MAD choosing the steps (31 atoms): 38 s on 16 vCPUs (AMD EPYC).", "r²SCAN+rVV10 single point of a molecule in the DFT code, with a search for lower electronic states (31 atoms): 72 s on 16 vCPUs (AMD EPYC).", "search for the step's paths with the learned potential PET-MAD and D3(BJ), 2 runs (139 atoms): 3,936 to 4,050 s each on 32 vCPUs (Intel Xeon).", "r²SCAN+rVV10 search for saddles and their ends in the DFT code, with the learned potential PET-MAD choosing the steps, 2 runs (139 atoms): 6,737 to 13,658 s each on 32 vCPUs (Intel Xeon).", "rev-vdW-DF2 single point, with a search for lower electronic states, 3 runs (108 to 139 atoms): 302 to 705 s each on 32 vCPUs (AMD EPYC, Intel Xeon).", "optB88-vdW single point, with a search for lower electronic states, 3 runs (108 to 139 atoms): 446 to 1,463 s each on 32 vCPUs (AMD EPYC, Intel Xeon).", "RPBE single point, with a search for lower electronic states, 3 runs (108 to 139 atoms): 303 to 1,152 s each on 32 vCPUs (AMD EPYC).", "rev-vdW-DF2 single point of a molecule in the DFT code, with a search for lower electronic states (31 atoms): 25 s on 16 vCPUs (AMD EPYC).", "optB88-vdW single point of a molecule in the DFT code, with a search for lower electronic states (31 atoms): 92 s on 16 vCPUs (Intel Xeon).", "RPBE single point of a molecule in the DFT code, with a search for lower electronic states (31 atoms): 17 s on 16 vCPUs (AMD EPYC).", "rev-vdW-DF2 single points on 3 structures in the DFT code, with a search for lower electronic states, 2 runs (139 atoms): 1,745 to 4,758 s each on 32 vCPUs (Intel Xeon).", "optB88-vdW single points on 3 structures in the DFT code, with a search for lower electronic states, 2 runs (139 atoms): 1,981 to 2,740 s each on 32 vCPUs (AMD EPYC, Intel Xeon).", "RPBE single points on 3 structures in the DFT code, with a search for lower electronic states, 2 runs (139 atoms): 1,268 to 1,925 s each on 32 vCPUs (AMD EPYC, Intel Xeon).", "r²SCAN+rVV10 force constants by finite differences in the DFT code, 21 runs (139 atoms): 1,320 to 6,500 s each on 32 vCPUs (AMD EPYC, Intel Xeon).", "r²SCAN+rVV10 force constants by finite differences in the DFT code (31 atoms): 1,573 s on 16 vCPUs (AMD EPYC)."]}